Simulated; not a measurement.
{"formula": "Pd2TiAl", "space_group": "P4/mmm", "property": "magnetic ordering temperature, exchange couplings and magnons", "method": {"name": "r²SCAN linear response, with a classical Monte Carlo", "program": "The DFT code and UppASD 6.0.2"}, "notes": ["The spins are turned slightly, with all the electrons free to relax, and the energy is mapped on E = −Σ J e·e over pairs of unit vectors, so a positive J favours parallel spins.", "The Curie–Weiss temperature is much rougher than an ordering temperature, and can have the wrong sign where couplings compete.", "A coupling's neighbours are the number of such pairs that an atom of its first site has, on average.", "The remaining notes are on the crystal's structure and ground state.", "r²SCAN can give a metal moments that are too large, or that the real one lacks, and can choose the wrong order."], "caution": "Some of these results are doubtful; see the notes after them.", "structure": {"cell": {"a": 2.907, "c": 7.025}, "sites": [["Pd", "2g", 0, 0, 0.2735], ["Ti", "1c", 0.5, 0.5, 0], ["Al", "1d", 0.5, 0.5, 0.5]], "relaxed_in": "r²SCAN", "starting_structure": "a calculated one from the Alexandria database"}, "values": {"neel_temperature_K": 152, "mean_field_temperature_K": 350, "curie_weiss_temperature_K": 328, "model_keeps_the_order": true, "magnon_bandwidth_meV": 493, "fastest_magnon_speed_km_per_s": 7.3, "mean_spins_with_what_they_induce_μB": {"Ti": 0.96}, "chief_couplings": [{"pair": "Ti–Ti", "distance_Å": 2.91, "neighbours": 4, "spins": "parallel", "J_meV": 29.4}, {"pair": "Ti–Ti", "distance_Å": 4.11, "neighbours": 4, "spins": "parallel", "J_meV": -5.2}, {"pair": "Ti–Ti", "distance_Å": 5.81, "neighbours": 4, "spins": "parallel", "J_meV": -3.0}, {"pair": "Ti–Ti", "distance_Å": 6.5, "neighbours": 8, "spins": "parallel", "J_meV": 1.0}, {"pair": "Ti–Ti", "distance_Å": 7.6, "neighbours": 8, "spins": "opposed", "J_meV": -0.7}, {"pair": "Ti–Ti", "distance_Å": 8.72, "neighbours": 4, "spins": "parallel", "J_meV": -1.9}]}, "ground_state": {"method": "r²SCAN", "program": "dft", "energy_above_hull_meV_per_atom": 20, "magnetic_order": "antiferromagnetic"}, "notes_on_the_results": {"notes": ["In this calculation it is a metal.", "All of one atom's couplings add up to: Ti +90.4 meV. In such a sum each counts as positive where it favours this order. The model fades them out between 12 and 24 Å, and each sum is of the faded ones, though the chief couplings are given whole. In the model, parallel spins lie 2.8 meV per spin above this order, with the structure held.", "In the model this order is stable against every small turn, so no spiral, canting or other order lies lower.", "Moments this small change their size as they turn, which the model leaves out, so the temperatures may be wrong by a factor of two or more. Couplings that oppose this order cancel 40% of those that favour it. The Monte Carlo's figure is sensitive to errors in that share.", "The magnons are from linear spin-wave theory without anisotropy. The higher magnons would be broadened by the electrons' spin flips. The model holds these small moments at a fixed size, so its magnons may be far off.", "The response is on a k-mesh of 784 points, with a smearing of 0.1 eV.", "A metal's distant couplings converge slowly. In our test on 142 metals of up to 16 atoms, by the force theorem, a k-mesh 1.5 times as fine, with the couplings faded out by 36 Å, changed the mean-field temperature by a median 1%. It changed those stiffnesses and magnon speeds that we would give as values by a median 3%, and one in ten by over 14%, and it reversed the order's stability against small turns in 9 of the metals.", "The remaining notes are on the crystal's structure and ground state.", "The crystal lies 20 meV per atom above another structure of this formula, one from the Materials Project in space group Fm-3m."]}, "run_times": {"this_property": ["r²SCAN single point (8 atoms, 128 k-points, spin-polarised, light settings): 11 s on 4 vCPUs (Intel Xeon).", "r²SCAN single point with exchange couplings (8 atoms, 784 k-points, spin-polarised): 6.2 min on 8 vCPUs (Intel Xeon).", "UppASD, classical Heisenberg Monte Carlo temperature scan with the model's ground state and spin waves (2 spins and 970 couplings per cell, supercells of some thousands of spins): 7.0 min on 2 vCPUs (AMD EPYC).", "Together these used 64 vCPU-minutes."]}}